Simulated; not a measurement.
{"formula": "Sm2Mn3Sb4S12", "space_group": "P-1", "property": "relaxed structure and ground state", "method": {"name": "PBE+D3", "program": "our DFT code", "in_general": "The crystal is relaxed with density functional theory in our DFT code, a plane-wave PAW code, using PBE+D3, with spin. That is PBE, a GGA functional, with the D3(BJ) correction for dispersion forces. DFT starts from a learned potential's guess (PET-MAD or PET-OMat) where that lies near the starting structure, and from the starting structure too where the guess goes far. A few collinear magnetic orders are tried wherever a moment survives, and the relaxation keeps the starting symmetry unless such an order lowers it. All this is at 0 K, for perfectly ordered crystals, without zero-point energy, spin–orbit coupling or a Hubbard U.", "caveats": ["Sm's empty 4f level may really lie below the conduction band, and narrow the gap.", "Holding 4f in the core can leave false steps in formation energy against La and Lu, which keep it in the valence. We haven't measured them in PBE+D3. A frozen 4f shell overstates the lanthanides' contraction. In our r²SCAN tests against measured cells, insulators' volumes were typically 2% too large with Pr or Nd and 1 to 2% too small with Dy to Tm, against 0.5% too large with Y, La or Lu.", "Our PAW files hold the 4f electrons of Sm in the core, as those of a trivalent ion, so its 4f moments and levels are left out unless a method treats that shell by name."]}, "notes": ["Sm is calculated as trivalent, with its 4f electrons held in the core, so their moment and levels are left out. Its PAW file is pslibrary's, regenerated by Quantum ESPRESSO 7.5's atomic code with an added f projector that was set by agreement with VASP."], "caution": "Some of these results are doubtful; see the notes after them.", "structure": {"cell": {"a": 3.826, "b": 9.941, "c": 11.854, "alpha": 93, "beta": 98.92, "gamma": 100.94}, "sites": [["Sm", "2i", 0.1049, 0.3402, 0.8608], ["Mn", "1a", 0, 0, 0], ["Mn", "2i", 0.2261, 0.9873, 0.3834], ["Sb", "2i", 0.2771, 0.7348, 0.8121], ["Sb", "2i", 0.4581, 0.3377, 0.5417], ["S", "2i", 0.072, 0.476, 0.6498], ["S", "2i", 0.1354, 0.0779, 0.1987], ["S", "2i", 0.188, 0.8604, 0.5507], ["S", "2i", 0.2701, 0.4424, 0.1028], ["S", "2i", 0.421, 0.8219, 0.0236], ["S", "2i", 0.4596, 0.1927, 0.7067]], "relaxed_in": "PBE+D3", "starting_structure": "a measured one from the Crystallography Open Database", "before_relaxation": {"space_group": "C2/m", "cell": {"a": 19.878, "b": 3.903, "c": 14.875, "beta": 126.63}, "sites": [["Sm", "4i", 0.24, 0, 0.1333], ["Mn", "2a", 0, 0, 0], ["Mn", "4i", 0.1987, 0, 0.3779], ["Sb", "4i", 0.1056, 0, 0.551], ["Sb", "4i", 0.4627, 0, 0.1893], ["S", "4i", 0.0561, 0, 0.1966], ["S", "4i", 0.1702, 0, 0.8946], ["S", "4i", 0.2549, 0, 0.7081], ["S", "4i", 0.348, 0, 0.5503], ["S", "4i", 0.3959, 0, 0.9754], ["S", "4i", 0.4107, 0, 0.346]]}}, "values": {"volume_Å3_per_atom": 20.75, "density_g_per_cm3": 5.1, "formation_energy_eV_per_atom": -0.888, "band_gap_eV": 0.61, "least_direct_gap_eV": 0.81, "magnetic_order_without_4f_moments": "antiferromagnetic", "net_spin_moment_without_4f_moments_μB_per_formula_unit": 0.0, "largest_atomic_spin_moment_without_4f_moments_μB": 3.95}, "measured": ["Measured at an unlisted temperature, in space group C2/m: a = 19.878 Å, b = 3.903 Å, c = 14.875 Å and β = 126.63° (Zhao et al., Inorganic Chemistry, 2010; COD 4316011). The relaxed volume is 5.9% smaller. The relaxed crystal is less symmetric than the measured one: its cell's shape differs by strains of up to 0.5%, and its atoms are displaced by up to 0.18 Å."], "notes_on_the_results": {"notes": ["Relaxed Sm₂Mn₃Sb₄S₁₂: space group P-1, 21 atoms in the primitive cell, 20.75 Å³ per atom, 5.10 g/cm³", "The crystal began in space group C2/m with 21 atoms in the primitive cell, and lost some of that symmetry.", "Neighbours: Sm has 8 S at 2.86 to 2.93 Å. Mn1 and Mn2 have 6 S at 2.39 to 2.89 Å [MnS₆ octahedron, uneven bonds, angles 82 to 100°]. Sb1 has 6 S at 2.55 to 3.03 Å [1 more S at 3.39 Å]. Sb2 has 5 S at 2.49 to 2.88 Å. S1 has 3 Sb (1 at 2.59, 1 at 2.62 and 1 at 3.03 Å) and 1 Sm at 2.90 Å. S2 has 2 Mn at 2.39 and 2.41 Å (140° apart) and 2 Sb at 2.66 Å. S3 has 3 Mn (1 at 2.41, 1 at 2.44 and 1 at 2.57 Å) and 2 Sb at 2.86 and 2.88 Å. S4 has 2 Sb at 2.82 Å and 3 Sm (2 at 2.86 and 1 at 2.92 Å). S5 and S6 have 1 Sb at 2.49 to 2.55 Å, 2 Mn at 2.61 to 2.89 Å and 2 Sm at 2.89 to 2.93 Å. The shortest Mn–Mn distance is 3.17 Å, Sb–Sb 3.40 Å, Mn–Sb 3.75 Å, Sm–Mn 3.82 Å, Sm–Sm 3.83 Å and Sm–Sb 3.94 Å.", "Formation energy: −0.888 eV per atom, from rhombohedral Sm (space group R-3m), antiferromagnetic γ-Mn (space group I4/mmm, not its usual form), rhombohedral Sb (space group R-3m) and orthorhombic S₈ (space group Fddd).", "D3's coefficients for Mn aren't steady in this crystal. As its lengths go from 85% to 102%, their change moves D3's energy by 58 meV per atom, by the program s-dftd3. In our tests of HSE06+D3, crystals in which it moved by over 8 meV per atom typically came out 2% larger in volume than in r²SCAN+rVV10, and others 3% smaller. So this cell and its energy may be false.", "Holding 4f in the core can leave false steps in formation energy against La and Lu, which keep it in the valence. We haven't measured them in PBE+D3. A frozen 4f shell overstates the lanthanides' contraction. In our r²SCAN tests against measured cells, insulators' volumes were typically 2% too large with Pr or Nd and 1 to 2% too small with Dy to Tm, against 0.5% too large with Y, La or Lu. Sm's empty 4f level may really lie below the conduction band, and narrow the gap.", "Magnetism: antiferromagnetic, with no net moment. Spins are opposed in all of the Mn2–Mn2 pairs at 3.17 Å and in none at 3.50 Å. The spins form alternating (102) layers, 2.9 Å apart. The moments within atomic spheres, whose radii are about 0.4 of each atom's shortest bond and so grow with it, are Mn1 ±3.95, Mn2 ±3.92 μB. Sm's 4f moment is left out, since its 4f electrons are held in the core.", "This is the lowest state found from 11 collinear starts. On the structure relaxed from parallel spins, rougher runs with fewer k-points give the states these energies in meV per Mn, by the share of pairs that are opposed: this order (half of Mn2–Mn2 at 3.49 Å, all of Mn1–Mn2 at 4.44 Å and half of Mn1–Mn1 at 9.99 Å), −74; all of Mn2–Mn2 at 3.49 Å, all of Mn1–Mn2 at 4.44 Å and all of Mn1–Mn1 at 9.99 Å, −58; all of Mn2–Mn2 at 3.49 Å, all of Mn1–Mn2 at 4.44 Å and none of Mn1–Mn1 at 9.99 Å, −57; parallel, 0. With each relaxed and with the full k-points, this state lies 90 meV per Mn below parallel spins. The list leaves out further states, from −49 up. In the list, the state at 0 is a metal.", "Band gap (PBE+D3): 0.61 eV, indirect. The least direct gap is 0.81 eV. That is in the zone of the magnetic cell, which is twice as large as the crystal's primitive cell and folds its bands."], "on_the_method": {"caveats": ["D3's coefficients for Mn aren't steady in this crystal. As its lengths go from 85% to 102%, their change moves D3's energy by 58 meV per atom, by the program s-dftd3. In our tests of HSE06+D3, crystals in which it moved by over 8 meV per atom typically came out 2% larger in volume than in r²SCAN+rVV10, and others 3% smaller. So this cell and its energy may be false.", "D3's coefficients change steeply with this crystal's size, which may have given it a false cell, energy, modulus or magnetic order."]}}, "run_times": {"this_calculation": ["The learned potential PET-OMat, first guess at the structure, which DFT may not use (21 atoms): 16 s on 4 vCPUs (AMD EPYC).", "Our DFT code, PBE+D3 single point (21 atoms, 24 k-points, spin-polarised): 30 s on 4 vCPUs (AMD EPYC).", "Our DFT code, PBE+D3 single point, 16 runs (spin-polarised): from 13 s (21 atoms, 81 k-points, light settings) to 2.4 min (42 atoms, 60 k-points) on 16 vCPUs, summing to 13 min.", "Our DFT code, PBE+D3 relaxation, 3 runs (spin-polarised): from 43 s (21 atoms, 96 k-points, 2 steps) to 5.7 min (42 atoms, 24 k-points, 12 steps) on 16 vCPUs, summing to 11 min.", "Our DFT code, PBE+D3 single point with band energies, 3 runs (42 atoms, 60 k-points, spin-polarised): from 2.0 min (bands at 15 k-points) to 5.2 min (bands at 117 k-points) on 16 vCPUs, summing to 9.5 min.", "s-dftd3, D3 dispersion energies at several volumes (42 atoms): 1 s on 4 vCPUs (Intel Xeon).", "Together these used 9.1 vCPU-hours."]}}